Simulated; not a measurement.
{"series": "Core levels after adsorption of BCl3 on hydroxylated SiO₂", "what_changes": "its form and face", "about": "These values are gathered from the members' own records, and the series may have further members that aren't given here. A pair of members is compared in the methods that have both. The methods disagree on it if two put it in opposite orders, each by more than any stated margin, and it's otherwise too close to tell if one is within that margin. Signs are counted likewise. A percentage is null where the mean size is within the margin. Agreement between methods doesn't show that they're right.", "quantities": [{"quantity": "B 1s binding energy from the clean face's vacuum level, in eV", "methods_and_checks": ["Plane-wave PAW DFT in VASP 6.6.1, as the difference of total energies with and without a core hole, corrected on a surface for the hole's periodic images. Each functional takes the same structure, which r²SCAN+rVV10 in our DFT code relaxed, mostly from a learned potential's proposal. Each element's binding energies are tied to one measured line, so the functionals' agreement on their size shows little, and it's their changes between members that test them. The runs have a frozen core, and on our test molecules r²SCAN's 2p shifts of Al, Si, P and S were on average 6 to 7% larger than all-electron PySCF's, by up to 0.6 eV, and some metals' were off by as large a share or more. A small shift whose initial- and final-state parts nearly cancel can be off by a larger one. A member with unlike atoms of an element gives the sort that its note names. Unless the quantity names an element, that atom can be of another element from one member to the next, as the one that binds comes first. Outside metals each face has its own zero, its vacuum level, so a change of binding energy between faces includes that of their potentials, and spectra wouldn't show it as it stands. Members can differ in their site and coverage, and their own records have the known errors."], "members": [{"member": "α-quartz SiO₂(0001) with 9.7 geminal silanols per nm²", "note": "1s of B in BCl3, bonded to 3 Cl, and to O of the surface; its sort is unchecked against measurements", "r²SCAN": 198.81, "HSE06": 198.74, "PBEsol": 198.8}, {"member": "α-quartz SiO₂(10-10) with 7.6 vicinal silanols per nm²", "note": "1s of B in BCl3, bonded to 3 Cl, and to O of the surface; its sort is unchecked against measurements", "r²SCAN": 198.99, "HSE06": 198.92, "PBEsol": 198.99}, {"member": "α-cristobalite SiO₂(101) with 4.9 single silanols per nm²", "note": "1s of B in BCl3, bonded to 3 Cl, and to O of the surface; its sort is unchecked against measurements", "r²SCAN": 198.94, "HSE06": 198.87, "PBEsol": 198.93}, {"member": "amorphous SiO₂ with 4.1 OH per nm²", "note": "1s of B in BCl3, bonded to 3 Cl, and to O of the surface; its sort is unchecked against measurements", "r²SCAN": 199.11, "HSE06": 199.04, "PBEsol": 199.12}], "agreement": {"margin": 0.1, "all methods": {"on_each_member's_sign": {"agree": 4, "disagree": 0}, "on_each_pair's_order": {"agree": 5, "disagree": 0, "too_close_to_tell": 1}}, "HSE06 against r²SCAN": {"on_each_member's_sign": {"agree": 4, "disagree": 0}, "on_each_pair's_order": {"agree": 5, "disagree": 0, "too_close_to_tell": 1}, "mean_difference": -0.07, "mean_absolute_difference_as_percent_of_the_mean_size": 0.0, "mean_absolute_difference_in_changes_between_members_as_percent_of_their_mean_size": 0.0}, "PBEsol against r²SCAN": {"on_each_member's_sign": {"agree": 4, "disagree": 0}, "on_each_pair's_order": {"agree": 5, "disagree": 0, "too_close_to_tell": 1}, "mean_difference": -0.0025, "mean_absolute_difference_as_percent_of_the_mean_size": 0.0, "mean_absolute_difference_in_changes_between_members_as_percent_of_their_mean_size": 7.4}}}, {"quantity": "shift from free BCl3's B bonded to 3 Cl, in eV", "methods_and_checks": ["Plane-wave PAW DFT in VASP 6.6.1, as the difference of total energies with and without a core hole, corrected on a surface for the hole's periodic images. Each functional takes the same structure, which r²SCAN+rVV10 in our DFT code relaxed, mostly from a learned potential's proposal. Each element's binding energies are tied to one measured line, so the functionals' agreement on their size shows little, and it's their changes between members that test them. The runs have a frozen core, and on our test molecules r²SCAN's 2p shifts of Al, Si, P and S were on average 6 to 7% larger than all-electron PySCF's, by up to 0.6 eV, and some metals' were off by as large a share or more. A small shift whose initial- and final-state parts nearly cancel can be off by a larger one. A member with unlike atoms of an element gives the sort that its note names. Unless the quantity names an element, that atom can be of another element from one member to the next, as the one that binds comes first. Outside metals each face has its own zero, its vacuum level, so a change of binding energy between faces includes that of their potentials, and spectra wouldn't show it as it stands. Members can differ in their site and coverage, and their own records have the known errors."], "members": [{"member": "α-quartz SiO₂(0001) with 9.7 geminal silanols per nm²", "note": "1s of B in BCl3, bonded to 3 Cl, and to O of the surface; counted from free BCl3's B bonded to 3 Cl; its sort is unchecked against measurements", "r²SCAN": -1.17, "HSE06": -1.24, "PBEsol": -1.18}, {"member": "α-quartz SiO₂(10-10) with 7.6 vicinal silanols per nm²", "note": "1s of B in BCl3, bonded to 3 Cl, and to O of the surface; counted from free BCl3's B bonded to 3 Cl; its sort is unchecked against measurements", "r²SCAN": -0.99, "HSE06": -1.06, "PBEsol": -0.99}, {"member": "α-cristobalite SiO₂(101) with 4.9 single silanols per nm²", "note": "1s of B in BCl3, bonded to 3 Cl, and to O of the surface; counted from free BCl3's B bonded to 3 Cl; its sort is unchecked against measurements", "r²SCAN": -1.04, "HSE06": -1.11, "PBEsol": -1.05}, {"member": "amorphous SiO₂ with 4.1 OH per nm²", "note": "1s of B in BCl3, bonded to 3 Cl, and to O of the surface; counted from free BCl3's B bonded to 3 Cl; its sort is unchecked against measurements", "r²SCAN": -0.87, "HSE06": -0.94, "PBEsol": -0.86}], "agreement": {"margin": 0.1, "all methods": {"on_each_member's_sign": {"agree": 4, "disagree": 0}, "on_each_pair's_order": {"agree": 5, "disagree": 0, "too_close_to_tell": 1}}, "HSE06 against r²SCAN": {"on_each_member's_sign": {"agree": 4, "disagree": 0}, "on_each_pair's_order": {"agree": 5, "disagree": 0, "too_close_to_tell": 1}, "mean_difference": -0.07, "mean_absolute_difference_as_percent_of_the_mean_size": 6.9, "mean_absolute_difference_in_changes_between_members_as_percent_of_their_mean_size": 0.0}, "PBEsol against r²SCAN": {"on_each_member's_sign": {"agree": 4, "disagree": 0}, "on_each_pair's_order": {"agree": 5, "disagree": 0, "too_close_to_tell": 1}, "mean_difference": -0.0025, "mean_absolute_difference_as_percent_of_the_mean_size": 0.7, "mean_absolute_difference_in_changes_between_members_as_percent_of_their_mean_size": 7.4}}}, {"quantity": "Cl 2p3/2 binding energy from the clean face's vacuum level, in eV", "methods_and_checks": ["Plane-wave PAW DFT in VASP 6.6.1, as the difference of total energies with and without a core hole, corrected on a surface for the hole's periodic images. Each functional takes the same structure, which r²SCAN+rVV10 in our DFT code relaxed, mostly from a learned potential's proposal. Each element's binding energies are tied to one measured line, so the functionals' agreement on their size shows little, and it's their changes between members that test them. The runs have a frozen core, and on our test molecules r²SCAN's 2p shifts of Al, Si, P and S were on average 6 to 7% larger than all-electron PySCF's, by up to 0.6 eV, and some metals' were off by as large a share or more. A small shift whose initial- and final-state parts nearly cancel can be off by a larger one. A member with unlike atoms of an element gives the sort that its note names. Unless the quantity names an element, that atom can be of another element from one member to the next, as the one that binds comes first. Outside metals each face has its own zero, its vacuum level, so a change of binding energy between faces includes that of their potentials, and spectra wouldn't show it as it stands. Members can differ in their site and coverage, and their own records have the known errors."], "members": [{"member": "α-quartz SiO₂(0001) with 9.7 geminal silanols per nm²", "note": "2p3/2 of Cl in BCl3, bonded to B; its sort is unchecked against measurements", "r²SCAN": 204.87, "HSE06": 204.86, "PBEsol": 204.85}, {"member": "α-quartz SiO₂(10-10) with 7.6 vicinal silanols per nm²", "note": "2p3/2 of Cl in BCl3, bonded to B; its sort is unchecked against measurements", "r²SCAN": 205.0, "HSE06": 205.0, "PBEsol": 205.0}, {"member": "α-cristobalite SiO₂(101) with 4.9 single silanols per nm²", "note": "2p3/2 of Cl in BCl3, bonded to B; the mean of 1 at 204.79 and 2 at 205.01 in r²SCAN; its sort is unchecked against measurements", "r²SCAN": 204.94, "HSE06": 204.94, "PBEsol": 204.95}, {"member": "amorphous SiO₂ with 4.1 OH per nm²", "note": "2p3/2 of Cl in BCl3, bonded to B; its sort is unchecked against measurements", "r²SCAN": 205.13, "HSE06": 205.14, "PBEsol": 205.15}], "agreement": {"margin": 0.1, "all methods": {"on_each_member's_sign": {"agree": 4, "disagree": 0}, "on_each_pair's_order": {"agree": 4, "disagree": 0, "too_close_to_tell": 2}}, "HSE06 against r²SCAN": {"on_each_member's_sign": {"agree": 4, "disagree": 0}, "on_each_pair's_order": {"agree": 4, "disagree": 0, "too_close_to_tell": 2}, "mean_difference": 0.0, "mean_absolute_difference_as_percent_of_the_mean_size": 0.0, "mean_absolute_difference_in_changes_between_members_as_percent_of_their_mean_size": 7.1}, "PBEsol against r²SCAN": {"on_each_member's_sign": {"agree": 4, "disagree": 0}, "on_each_pair's_order": {"agree": 4, "disagree": 0, "too_close_to_tell": 2}, "mean_difference": 0.0025, "mean_absolute_difference_as_percent_of_the_mean_size": 0.0, "mean_absolute_difference_in_changes_between_members_as_percent_of_their_mean_size": 15.5}}}, {"quantity": "shift from free BCl3's Cl bonded to B, in eV", "methods_and_checks": ["Plane-wave PAW DFT in VASP 6.6.1, as the difference of total energies with and without a core hole, corrected on a surface for the hole's periodic images. Each functional takes the same structure, which r²SCAN+rVV10 in our DFT code relaxed, mostly from a learned potential's proposal. Each element's binding energies are tied to one measured line, so the functionals' agreement on their size shows little, and it's their changes between members that test them. The runs have a frozen core, and on our test molecules r²SCAN's 2p shifts of Al, Si, P and S were on average 6 to 7% larger than all-electron PySCF's, by up to 0.6 eV, and some metals' were off by as large a share or more. A small shift whose initial- and final-state parts nearly cancel can be off by a larger one. A member with unlike atoms of an element gives the sort that its note names. Unless the quantity names an element, that atom can be of another element from one member to the next, as the one that binds comes first. Outside metals each face has its own zero, its vacuum level, so a change of binding energy between faces includes that of their potentials, and spectra wouldn't show it as it stands. Members can differ in their site and coverage, and their own records have the known errors."], "members": [{"member": "α-quartz SiO₂(0001) with 9.7 geminal silanols per nm²", "note": "2p3/2 of Cl in BCl3, bonded to B; counted from free BCl3's Cl bonded to B; its sort is unchecked against measurements", "r²SCAN": -2.01, "HSE06": -2.03, "PBEsol": -2.01}, {"member": "α-quartz SiO₂(10-10) with 7.6 vicinal silanols per nm²", "note": "2p3/2 of Cl in BCl3, bonded to B; counted from free BCl3's Cl bonded to B; its sort is unchecked against measurements", "r²SCAN": -1.88, "HSE06": -1.89, "PBEsol": -1.86}, {"member": "α-cristobalite SiO₂(101) with 4.9 single silanols per nm²", "note": "2p3/2 of Cl in BCl3, bonded to B; the mean of 1 at -2.08 and 2 at -1.86 in r²SCAN; counted from free BCl3's Cl bonded to B; its sort is unchecked against measurements", "r²SCAN": -1.94, "HSE06": -1.95, "PBEsol": -1.92}, {"member": "amorphous SiO₂ with 4.1 OH per nm²", "note": "2p3/2 of Cl in BCl3, bonded to B; counted from free BCl3's Cl bonded to B; its sort is unchecked against measurements", "r²SCAN": -1.74, "HSE06": -1.76, "PBEsol": -1.71}], "agreement": {"margin": 0.1, "all methods": {"on_each_member's_sign": {"agree": 4, "disagree": 0}, "on_each_pair's_order": {"agree": 4, "disagree": 0, "too_close_to_tell": 2}}, "HSE06 against r²SCAN": {"on_each_member's_sign": {"agree": 4, "disagree": 0}, "on_each_pair's_order": {"agree": 4, "disagree": 0, "too_close_to_tell": 2}, "mean_difference": -0.015, "mean_absolute_difference_as_percent_of_the_mean_size": 0.8, "mean_absolute_difference_in_changes_between_members_as_percent_of_their_mean_size": 4.6}, "PBEsol against r²SCAN": {"on_each_member's_sign": {"agree": 4, "disagree": 0}, "on_each_pair's_order": {"agree": 4, "disagree": 0, "too_close_to_tell": 2}, "mean_difference": 0.0175, "mean_absolute_difference_as_percent_of_the_mean_size": 0.9, "mean_absolute_difference_in_changes_between_members_as_percent_of_their_mean_size": 10.3}}}, {"quantity": "shift from the substrate's own line, of a surface atom that the species has changed, in eV", "methods_and_checks": ["Plane-wave PAW DFT in VASP 6.6.1, as the difference of total energies with and without a core hole, corrected on a surface for the hole's periodic images. Each functional takes the same structure, which r²SCAN+rVV10 in our DFT code relaxed, mostly from a learned potential's proposal. Each element's binding energies are tied to one measured line, so the functionals' agreement on their size shows little, and it's their changes between members that test them. The runs have a frozen core, and on our test molecules r²SCAN's 2p shifts of Al, Si, P and S were on average 6 to 7% larger than all-electron PySCF's, by up to 0.6 eV, and some metals' were off by as large a share or more. A small shift whose initial- and final-state parts nearly cancel can be off by a larger one. A member with unlike atoms of an element gives the sort that its note names. Unless the quantity names an element, that atom can be of another element from one member to the next, as the one that binds comes first. Outside metals each face has its own zero, its vacuum level, so a change of binding energy between faces includes that of their potentials, and spectra wouldn't show it as it stands. Members can differ in their site and coverage, and their own records have the known errors."], "members": [{"member": "α-quartz SiO₂(0001) with 9.7 geminal silanols per nm²", "note": "1s of surface O bonded to H and Si, and to B of the species; its sort is unchecked against measurements", "r²SCAN": 1.76, "HSE06": 1.79, "PBEsol": 1.69}, {"member": "α-quartz SiO₂(10-10) with 7.6 vicinal silanols per nm²", "note": "1s of surface O bonded to H and Si, and to B of the species; its sort is unchecked against measurements", "r²SCAN": 1.55, "HSE06": 1.58, "PBEsol": 1.52}, {"member": "α-cristobalite SiO₂(101) with 4.9 single silanols per nm²", "note": "1s of surface O bonded to H and Si, and to B of the species; its sort is unchecked against measurements", "r²SCAN": 2.19, "HSE06": 2.22, "PBEsol": 2.12}, {"member": "amorphous SiO₂ with 4.1 OH per nm²", "note": "1s of surface O bonded to H and Si, and to B of the species; its sort is unchecked against measurements", "r²SCAN": 1.48, "HSE06": 1.52, "PBEsol": 1.49}], "agreement": {"margin": 0.1, "all methods": {"on_each_member's_sign": {"agree": 4, "disagree": 0}, "on_each_pair's_order": {"agree": 5, "disagree": 0, "too_close_to_tell": 1}}, "HSE06 against r²SCAN": {"on_each_member's_sign": {"agree": 4, "disagree": 0}, "on_each_pair's_order": {"agree": 5, "disagree": 0, "too_close_to_tell": 1}, "mean_difference": 0.0325, "mean_absolute_difference_as_percent_of_the_mean_size": 1.9, "mean_absolute_difference_in_changes_between_members_as_percent_of_their_mean_size": 1.3}, "PBEsol against r²SCAN": {"on_each_member's_sign": {"agree": 4, "disagree": 0}, "on_each_pair's_order": {"agree": 5, "disagree": 0, "too_close_to_tell": 1}, "mean_difference": -0.04, "mean_absolute_difference_as_percent_of_the_mean_size": 2.6, "mean_absolute_difference_in_changes_between_members_as_percent_of_their_mean_size": 12.0}}}]}